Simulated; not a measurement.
{"formula": "CaMg2", "space_group": "P6_3/mmc", "property": "orbital make-up of the electronic states", "method": {"name": "r²SCAN, with Löwdin's projections of the states", "program": "our DFT code", "known_error": "In our tests on 61 crystals, our DFT code and VASP agreed within 0.05 eV on a centre and 1 point on a share nine times in ten, but another choice of orbitals often changes a share by 10 to 60% of itself, and typically moves a centre by 0.1 eV, or by 0.3 for an early metal's d and 0.7 for a metal's p."}, "notes": ["Our DFT code projects the states on free atoms' orbitals, made orthogonal by Löwdin's method, and our own script averages over energy, so counts and shares are approximate.", "Densities of states are of both spins, and are converged to about 5%, except beside narrow peaks and in dips. Those at the Fermi level are averaged over about 0.1 eV, so beside a steep edge they take in its tail.", "The empty d shell of Ca is projected on for the shares, and not for the counts.", "The d shell of Ca is wide enough to take in part of the neighbours' states, so its weight at the Fermi level can be too high."], "caution": "Some of these results are doubtful; see the notes after them.", "values": {"states_at_the_fermi_level_per_eV_per_atom": 0.57, "mean_states_per_eV_per_atom_in_ranges_from_the_fermi_level": {"−1.5 to 0 eV": 0.54, "−0.3 to 0 eV": 0.7, "0 to 0.3 eV": 0.55, "0 to 1.5 eV": 0.67}, "shares_at_the_fermi_level_percent": {"Ca 3d": 40, "the rest": 60}, "states_at_the_fermi_level_per_eV_per_atom_of_its_element": {"Ca 3d": 0.68}}, "structure": {"cell": {"a": 6.232, "c": 10.084}, "sites": [["Ca", "4f", "1/3", "2/3", 0.0619], ["Mg", "2a", 0, 0, 0], ["Mg", "6h", 0.8315, 0.663, 0.25]], "relaxed_in": "r²SCAN", "starting_structure": "a measured one from the Crystallography Open Database"}, "ground_state": {"method": "r²SCAN", "program": "our DFT code", "energy_above_hull_meV_per_atom": 0, "magnetic_order": "none"}, "notes_on_the_results": {"notes": ["This analysis names no shell of its elements.", "Within 1.5 eV of the Fermi level the density of states, per eV and atom and averaged over about 0.1 eV, is highest (0.81) at +1.00 eV. Within 1.5 eV of the Fermi level it is lowest (0.40) at −1.20 eV.", "The rest of the states lies in shells that aren't named, such as most elements' outer s, or in no orbital, as between the atoms. At the Fermi level it is so large that the named shells are a poor description. Most metals' empty p shells aren't projected on, so their neighbours' counts and shares take in part of that weight."]}, "run_times": {"this_property": ["Our DFT code, r²SCAN single point with density of states (12 atoms, 196 k-points, 1,008-point k-mesh for the density of states): 20 s on 16 vCPUs (Intel Xeon)."]}}